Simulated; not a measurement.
{"formula": "BaIn2Se4", "space_group": "I422", "property": "effective masses", "method": {"name": "r²SCAN+rVV10 without spin–orbit coupling or phonons, as the bare bands' conductivity masses, averaged over each edge's carriers at 300 K", "program": "The DFT code and BoltzTraP2 26.3.1", "known_error": "In our tests against HSE06 with spin–orbit coupling, r²SCAN's mean masses were 8% off for the electrons of 12 semiconductors and 13% off for the holes of nine, which were mostly too light."}, "notes": ["A carrier's mass is the harmonic mean over directions.", "The distance to the next band is the least at one k-point, among the states within 0.1 eV of the edge.", "Spin–orbit coupling on its heavy atoms can change the masses markedly.", "Coordinates of k are in the reciprocal axes of the conventional cell.", "The remaining notes are on the crystal's structure and ground state.", "The gap in r²SCAN+rVV10 is typically 20 to 30% too narrow, by our tests."], "caution": "Some of these results are doubtful; see the notes after them.", "structure": {"cell": {"a": 8.036, "c": 6.711}, "sites": [["Ba", "2a", 0, 0, 0], ["In", "4c", 0, 0.5, 0], ["Se", "8j", 0.1755, 0.6755, 0.25]], "relaxed_in": "r²SCAN+rVV10", "starting_structure": "a calculated one from the Alexandria database"}, "values": {"electron_mass_mₑ": 0.35, "electron_masses_by_direction_mₑ": {"in the ab plane": 0.59, "along c": 0.2}, "electron_density_of_states_mass_mₑ": 0.65, "effective_density_of_conduction_states_at_300_K_per_cm3": 1.3e+19, "conduction_bottom_at": "near k = (0, 0, 0.5)", "distance_to_the_next_conduction_band_eV": 1.3, "hole_mass_mₑ": 1.2, "hole_masses_by_direction_mₑ": {"in the ab plane": 1.1, "along c": 1.4}, "hole_density_of_states_mass_mₑ": 3.4, "effective_density_of_valence_states_at_300_K_per_cm3": 1.6e+20, "valence_top_at": "near k = (0.18, 0.18, 0)", "distance_to_the_next_valence_band_eV": 0.0}, "ground_state": {"method": "r²SCAN+rVV10", "program": "dft", "energy_above_hull_meV_per_atom": 28, "magnetic_order": "none"}, "notes_on_the_results": {"notes": ["With spin–orbit coupling the valence top is at Γ, so the holes' masses may differ from these.", "The remaining notes are on the crystal's structure and ground state.", "The crystal lies 28 meV per atom above another structure of this formula, one from the Materials Project in space group Fddd."]}, "run_times": {"this_property": ["r²SCAN+rVV10 single point with band energies, 2 runs (7 atoms, 45 k-points): 6 s (bands at 2 k-points) and 12 s (bands at 36 k-points) on 4 vCPUs (AMD EPYC).", "r²SCAN+rVV10 single point with band energies, 5 runs (7 atoms, 45 k-points): from 10 s (bands at 255 k-points) to 18 s (bands at 320 k-points) on 16 vCPUs (AMD EPYC), summing to 70 s.", "BoltzTraP2, band interpolation and Boltzmann transport (7 atoms, 5 bands, 702 irreducible k-points): 16 s on 4 vCPUs (AMD EPYC).", "Together these used 21 vCPU-minutes."]}}